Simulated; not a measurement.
{"formula": "Si", "space_group": "Fd-3m", "property": "a dopant's or impurity's charge states, levels and formation energy", "of": {"defect": "Sb on Si's site"}, "series": ["Guests on Si's site in Si (Fd-3m)", "Sb on Si's site in different crystals"], "results": {"r²SCAN": {"method": {"name": "r²SCAN supercell at one k-point, searched from several starting structures in PBEsol, corrected for its size, and set against HSE06's band edges, with the energies of the states that are stable or nearly so from a larger supercell of 128 atoms at four k-points", "program": "VASP 6.6.1 for the supercells and the alignment of the band edges, and our DFT code for the host's permittivities, gap in HSE06 and competing phases, with our own scripts for the search, the relaxations and the size correction", "known_error": "As it's run here, 16 levels of single donors were 0.12 eV from measured ones on average, or 39% of their mean depth. It gave no value for 4 more, which may be the harder ones. The tests of the method as it's run here weren't blind: the calculation, and our rules for which values count, were refined after results on those cases had been seen, though nothing was fitted to them. With earlier builds and no larger supercell, a blind test missed our pass mark on 20 donors, whose depths were 0.15 eV from measured ones on average (75% of the mean depth). Formation energies were checked only for 8 interstitial 3d metals in Si, and were 0.43 eV (16%) from measured ones on average, and mostly too low.", "formation_energies": "They are VASP's, all lowered by 0.01 eV, which is our DFT code's difference from it on single points at a charge of +1, each with its own elements. That is because VASP's PAW files here are lighter."}, "values": {"host_band_gap_in_HSE06_eV": 1.14, "stable_charges": [1, 0], "further_charges_may_be_stable": true, "transition_levels": [{"charges": "+1/0", "rests_on": "a hydrogen-like model with r²SCAN's band mass", "above_valence_band_eV": 1.11, "below_conduction_band_eV": 0.03, "kind": "shallow donor"}], "formation_energy_with_fermi_level_at_valence_band_top_eV": {"+1": 0.11, "0": 1.22}, "formation_energy_with_fermi_level_in_mid_gap_eV": 0.68, "growth_for_these_energies": {"favours_the_defect": "most", "chemical_potentials_from_elements_at_0_K_eV": {"Sb": 0.0, "Si": 0.0}, "in_equilibrium_with": ["elemental Sb"]}}, "bader_charges": {"method": "Bader's partition of r²SCAN's density in our DFT code, on VASP's structures and spins, in units of e. They are usually much smaller than formal charges.", "doubt": "For this defect, or for many in silicon, our DFT code warned of the partition, or left some electrons in basins without a nucleus. So all these charges may be far off.", "by_the_cell's_charge": {"+1": {"guest": -0.41, "atom_that_it_replaces": 0.0, "nearest_neighbours": [{"element": "Si", "count": 4, "mean_charge": -0.09, "in_the_perfect_crystal": 0.0}]}}}, "second_code": {"method": "Our DFT code repeated the stable states in r²SCAN as single points on VASP's structures and spins, with its own PAW files and its own energies of the elements. It then searched each for a lower electronic state, with the spin free and the atoms held. The structures, the band edges, any change in a larger supercell and any hydrogen-like estimate are taken from the first calculation, so those aren't checked.", "formation_energy_from_the_elements_in_mid_gap": {"VASP_eV": 0.69, "dft_eV": 0.68, "difference_as_percent": -1.6}, "search_by_charge": {"+1": "It found no state more than 0.05 eV lower."}}}, "HSE06": {"method": {"name": "HSE06 supercell at one k-point, with the atoms relaxed from where r²SCAN left them after a search in PBEsol, and corrected for its size, with r²SCAN's changes of energy in a larger supercell of 128 atoms at four k-points", "program": "Our DFT code, after the semilocal runs in VASP 6.6.1, with our own scripts for the search, the relaxations and the size correction", "known_error": "As it's run here, 19 levels of single donors were 0.10 eV from measured ones on average, or 32% of their mean depth. It gave no value for 1 more, which may be the harder ones. The tests of the method as it's run here weren't blind: the calculation, and our rules for which values count, were refined after results on those cases had been seen, though nothing was fitted to them. With an earlier build of VASP, no larger supercell and the atoms held, a blind test missed our pass mark on 20 donors, whose depths were 0.13 eV from measured ones on average (59% of the mean depth)."}, "values": {"host_band_gap_eV": 1.14, "stable_charges": [1, 0], "further_charges_may_be_stable": true, "transition_levels": [{"charges": "+1/0", "rests_on": "a hydrogen-like model with r²SCAN's band mass", "above_valence_band_eV": 1.11, "below_conduction_band_eV": 0.03, "kind": "shallow donor"}]}}, "DD-RSH-CAM": {"method": {"name": "DD-RSH-CAM supercell at one k-point, with the atoms relaxed from where r²SCAN left them after a search in PBEsol, and corrected for its size, with r²SCAN's changes of energy in a larger supercell of 128 atoms at four k-points", "program": "Our DFT code, after the semilocal runs in VASP 6.6.1, with our own scripts for the search, the relaxations and the size correction", "known_error": "As it's run here, 20 levels of single donors were 0.15 eV from measured ones on average, or 50% of their mean depth, and mostly too deep. The tests of the method as it's run here weren't blind: the calculation, and our rules for which values count, were refined after results on those cases had been seen, though nothing was fitted to them. With an earlier build of VASP, no larger supercell and the atoms held, a blind test missed our pass mark on 17 donors, whose depths were 0.19 eV from measured ones on average (79% of the mean depth)."}, "values": {"host_band_gap_eV": 1.09, "stable_charges": [1, 0], "further_charges_may_be_stable": true, "transition_levels": [{"charges": "+1/0", "rests_on": "a hydrogen-like model with r²SCAN's band mass", "above_valence_band_eV": 1.06, "below_conduction_band_eV": 0.03, "kind": "shallow donor"}]}}}, "agreement": "The functionals r²SCAN, HSE06 and DD-RSH-CAM agree that this defect can turn positive (a donor level), and that it is stable at a charge of +1 and 0. A level counts here however deep it is, and needn't dope the crystal. Further charges may be stable in each. The one level that can be compared is (+1/0): r²SCAN, HSE06 and DD-RSH-CAM make it shallow by the same hydrogen-like model, and differ by under 1% of the gap. These results aren't independent: the hybrids start from r²SCAN's structures and spins, or from each other's, and try no other charge, and r²SCAN takes HSE06's band edges.", "formation_energy_from_the_elements_in_mid_gap": {"about": "The guest comes from its element at 0 K, and any atom that it replaces returns to its own, so no compound limits their chemical potentials. The Fermi level is in the middle of HSE06's gap, and each method has its own lowest charge there. The elements have r²SCAN's structures and magnetic orders in each method, but for weak moments and moves worth under 0.05 eV, and any change that r²SCAN found in a larger supercell is added in each. Unless it's noted otherwise, the r²SCAN and rev-vdW-DF2 values are VASP's, shifted by our DFT code's difference from it on single points in r²SCAN. The HSE06 value comes from the same code and supercells as its levels, with no dispersion forces. The rev-vdW-DF2 value comes from single points in VASP on r²SCAN's structures and spins, at each charge within 0.5 eV of the lowest in r²SCAN. HSE06's and rev-vdW-DF2's formation energies haven't been checked against measurements.", "r²SCAN": {"program": "VASP, shifted towards our DFT code", "charge": 1, "energy_eV": 0.68}, "HSE06": {"program": "our DFT code", "charge": 1, "energy_eV": 0.64, "by_charge_with_fermi_level_at_valence_band_top_eV": {"+1": 0.07}}, "rev-vdW-DF2": {"program": "VASP, shifted towards our DFT code", "charge": 1, "energy_eV": 0.85}, "agreement": {"on_the_sign": "they agree", "spread_eV": 0.21, "spread_as_percent_of_the_mean_size": 29}}, "explaining_quantities": {"about": "These are for the first supercell, and the charges that came out stable, except those whose energy is only an estimate. Each functional relaxes from the last one's structure, and stops once it's predicted to gain under 8 meV more (16 in r²SCAN, after its first step), so distances may be a few hundredths of an Å off its own minimum, or still the last one's. One k-point can split bonds that should be equal, by as much as 6% for a soft centre in a narrow gap, and so a splitting of that size doesn't show a real distortion. A guest's move off its site may be false too. Orbitals are Kohn–Sham ones at the supercell's one k-point, which misses the band edges, and count from that functional's own valence-band top with no correction for the cell's charge, so they aren't transition levels. The nearest atoms needn't all be bonded.", "host_band_edges_on_r²SCAN's_structure_with_the_mean_potentials_aligned": {"r²SCAN": {"valence_band_top_eV": 0.0, "conduction_band_bottom_eV": 0.79}, "HSE06": {"valence_band_top_eV": -0.26, "conduction_band_bottom_eV": 0.88}}, "host_static_permittivity_in_r²SCAN_principal_values": [11.7, 11.7, 11.7], "r²SCAN": {"moments_and_shares": "within VASP's atomic spheres", "nearest_atoms_of_the_replaced_atom_Å": {"Si": [2.35, 2.35, 2.36, 2.36]}, "by_charge": {"+1": {"no_atom_moved_in_this_functional": true, "nearest_atoms_Å": {"Si": [2.55, 2.55, 2.56, 2.56]}, "guest_off_its_site_Å": 0.04, "largest_move_of_a_host_atom_Å": 0.22, "the_cell's_moment_μB": 0, "highest_filled_orbital": {"eV": -0.22, "percent_on_the_guest": 2}, "lowest_empty_orbital": {"eV": 1.1, "percent_on_the_guest": 6}}}}, "HSE06": {"moments_and_shares": "Hirshfeld's and Voronoi's, in our DFT code", "nearest_atoms_of_the_replaced_atom_Å": {"Si": [2.35, 2.35, 2.36, 2.36]}, "by_charge": {"+1": {"nearest_atoms_Å": {"Si": [2.53, 2.53, 2.54, 2.54]}, "guest_off_its_site_Å": 0.03, "largest_move_of_a_host_atom_Å": 0.2, "the_cell's_moment_μB": 0, "highest_filled_orbital": {"eV": -0.3, "percent_on_the_guest": 2}, "lowest_empty_orbital": {"eV": 1.49, "percent_on_the_guest": 3}}}}, "DD-RSH-CAM": {"moments_and_shares": "Hirshfeld's and Voronoi's, in our DFT code", "nearest_atoms_of_the_replaced_atom_Å": {"Si": [2.35, 2.35, 2.36, 2.36]}, "by_charge": {"+1": {"no_atom_moved_in_this_functional": true, "nearest_atoms_Å": {"Si": [2.55, 2.55, 2.56, 2.56]}, "guest_off_its_site_Å": 0.04, "largest_move_of_a_host_atom_Å": 0.22, "the_cell's_moment_μB": 0, "highest_filled_orbital": {"eV": -0.28, "percent_on_the_guest": 2}, "lowest_empty_orbital": {"eV": 1.42, "percent_on_the_guest": 2}}}}}, "structure": {"host": {"relaxed_in": "r²SCAN", "relaxed_by": "our DFT code", "origin_choice": 2, "cell": {"a": 5.444}, "sites": [["Si", "8a", 0.125, 0.125, 0.125]], "starting_structure": "a measured one from the Crystallography Open Database"}, "defect_in_r²SCAN": {"supercell_vectors_Å": [[8.167, -8.167, 0.0], [8.167, 0.0, 8.167], [0.0, -8.167, 8.167]], "the_16_nearest_atoms_from_the_guest_by_charge_Å": {"+1": [["Si", -1.46, 1.45, 1.5], ["Si", 1.45, -1.46, 1.5], ["Si", -1.49, -1.49, -1.44], ["Si", 1.49, 1.49, -1.45], ["Si", -0.01, 2.75, -2.71], ["Si", 2.75, -0.02, -2.72], ["Si", 0.01, -2.76, -2.71], ["Si", -2.76, 0.01, -2.71], ["Si", 2.74, -2.74, 0.03], ["Si", -2.75, 2.74, 0.03], ["Si", 2.75, 2.75, 0.06], ["Si", -2.76, -2.76, 0.06], ["Si", 0.02, 2.74, 2.78], ["Si", 2.74, 0.02, 2.78], ["Si", -0.03, -2.75, 2.78], ["Si", -2.75, -0.03, 2.78]]}}}, "notes": {"on all the methods": ["Charges from +1 to −1 were calculated, in a supercell of 54 atoms whose images lie 11.5 Å apart. There, at one mean-value k-point, away from Γ, VASP relaxed 14 defect structures with PBEsol, and then, with r²SCAN, the best at each charge that the defect held. A relaxation stops, often at its first step in the second functional, once it is predicted to gain under 4 meV more in the first or 8 meV in the second (16 after its first step), and that gain is counted. One that runs out of steps may have up to 50 meV left. The size correction (after Kumagai and Oba) uses a static permittivity of 11.7. Of the structures in PBEsol, 4 began from random distortions, at a charge of +1. Where PBEsol left other forms near the best there, the lowest few were relaxed in r²SCAN too. That stage found no clearly lower state that is counted.", "At a charge of −1 the extra electrons spread widely from each of the search's usual starting structures that settled in PBEsol, whose conduction band lies too low. So four distorted starting structures were relaxed again at a k-point where that band lies 0.28 eV higher. None gave a settled structure with those electrons localised in the gap. A DX centre isn't ruled out.", "Only the nearest neighbours are listed, so longer bonds may be left out.", "Every value leaves out spin–orbit coupling, which in r²SCAN narrows the host's gap by 0.02 eV (2%).", "The host was relaxed with its symmetry kept. On a coarser k-mesh that both codes took, VASP's gap with the supercell's PAW files differs from our DFT code's in HSE06 by +0.010 eV (+0.9%), and in DD-RSH-CAM by +0.034 eV (+3.1%).", "DD-RSH-CAM's share of exact exchange comes from the electronic permittivity in r²SCAN, and wasn't made self-consistent. Fitted to the screening in the random-phase approximation on r²SCAN's bands, its inverse range is 1.23 Å⁻¹.", "The search can still miss a lower structure. In 91 settled defects of a random sample, twelve further random starting structures at each charge that they held lowered the least energy at some Fermi level by over 0.1 eV in 11, in r²SCAN's first supercell. The median of those falls was 0.4 eV (17% of the gap), and the largest 1.9 eV. Counting unstable charges too, 27 of 424 states fell by over 0.1 eV. This record's values include no such further random structures.", "To scale any error here, 0.1 eV is 8.8% of this crystal's gap in HSE06. The tests and other runs of ours that the methods' notes cite mostly used earlier builds of the programs."], "on r²SCAN": ["Aligned by the mean electrostatic potential, HSE06's valence-band top lies 0.26 eV below r²SCAN's, and its conduction-band bottom 0.09 eV above r²SCAN's, whose gap is 0.79 eV with the supercell's settings. Unless it is said below, a deep level stays put while those edges move, so its depth changes by that edge's shift.", "With r²SCAN, VASP also relaxed the states that are stable or nearly so in a larger supercell, of 128 atoms whose images lie 15.4 Å apart, and corrected them likewise. That changed their energies by −0.03 eV at +1. In that cell they and the perfect crystal were last relaxed with four k-points in place of one, which by itself changed their energies by up to 0.01 eV. The results include those changes, while the structures are the first cell's. Any other charge takes the change of the nearest one that was repeated. Counting from the valence-band top, the first cell alone gave (+1/0) shallow, about 0.027 eV from the conduction-band bottom by a hydrogen-like model.", "The level (+1/0) is shallow: no deeper state of its electron was found by a search that began in PBEsol, and a hydrogen-like model with a calculated band mass of 0.28 free-electron masses binds it by roughly 0.027 eV.", "At a charge of +1, it has 4 Si at 2.55 Å, where Si had 4 Si at 2.36 Å.", "The chemical potentials rest on energies at 0 K in r²SCAN, by our DFT code, of the elements, the host and any competing phases, each relaxed within its symmetry and searched for lower magnetic states in small cells. Those phases were picked from lists of known and predicted crystals by earlier calculations and learned potentials' estimates, so one may have been missed. Unmeasured cells that seem to be only the host with a little of the guest weren't counted."], "on HSE06": ["Our DFT code then relaxed the perfect cell and two of the defect's structures in HSE06, on the same lattice. The perfect cell's atoms hardly moved. The valence-band top is the perfect cell's highest level, moved by HSE06's step from its k-point to the true top, and the gap of 1.1 eV is HSE06's by our DFT code.", "At each structure's end our DFT code searched for a lower electronic state, with the net spin free. The atoms were held in that search, so it can miss a state that is lower only once they have moved. For the states that count it found none more than 0.03 eV lower.", "With r²SCAN, VASP also relaxed the states that are stable or nearly so in a larger supercell, of 128 atoms whose images lie 15.4 Å apart, and corrected them likewise. That changed their energies by −0.03 eV at +1. In that cell they and the perfect crystal were last relaxed with four k-points in place of one, which by itself changed their energies by up to 0.01 eV. HSE06 wasn't run in that cell, and its energies at those charges are given the same changes. Any other charge takes the change of the nearest one that was repeated.", "As the Fermi level rises through the gap, the defect's charge goes from +1 to 0. (+1/0) is shallow: no deeper state of its electron was found, and a hydrogen-like model with a calculated band mass of 0.28 free-electron masses binds it by roughly 0.027 eV. No negative state was found to be stable in the gap.", "Counting from the valence-band top, the study from r²SCAN's energies, in the same gap, has (+1/0) shallow, about 0.027 eV from the conduction-band bottom by a hydrogen-like model.", "At a charge of +1, it has 4 Si at 2.54 Å, where Si had 4 Si at 2.36 Å.", "In HSE06 some of the charge is in a band at a charge of 0, so that state is left out.", "The defect's own relaxation in HSE06 gained 0.00 eV at +1.", "These further numbers aren't settled. A state at a charge of 0 isn't counted, since some of the charge is in a band. If it is counted, then by HSE06's own states, at +1 and 0, (+1/0) lies 0.08 eV inside the conduction band. The energy of so spread an electron depends on the cell. At its one k-point, the perfect crystal's lowest empty level lies 0.43 eV above the conduction-band bottom, and the electron gains up to 0.12 eV by exchange with itself.", "A shallow level's depth isn't the hybrid's own, since the model takes the mass and permittivity that the study in r²SCAN used."], "on DD-RSH-CAM": ["Our DFT code then relaxed the perfect cell and two of the defect's structures in DD-RSH-CAM, on the same lattice. The perfect cell's atoms hardly moved. The valence-band top is the perfect cell's highest level, moved by DD-RSH-CAM's step from its k-point to the true top, and the gap of 1.1 eV is DD-RSH-CAM's by our DFT code. DD-RSH-CAM's share of exact exchange falls from 100% at short range to 8% at long range, which is the inverse of the crystal's electronic permittivity, and is half way between at 0.4 Å.", "At each structure's end our DFT code searched for a lower electronic state, with the net spin free. The atoms were held in that search, so it can miss a state that is lower only once they have moved. For the states that count it found none more than 0.03 eV lower.", "With r²SCAN, VASP also relaxed the states that are stable or nearly so in a larger supercell, of 128 atoms whose images lie 15.4 Å apart, and corrected them likewise. That changed their energies by −0.03 eV at +1. In that cell they and the perfect crystal were last relaxed with four k-points in place of one, which by itself changed their energies by up to 0.01 eV. DD-RSH-CAM wasn't run in that cell, and its energies at those charges are given the same changes. Any other charge takes the change of the nearest one that was repeated.", "As the Fermi level rises through the gap, the defect's charge goes from +1 to 0. (+1/0) is shallow: no deeper state of its electron was found, and a hydrogen-like model with a calculated band mass of 0.28 free-electron masses binds it by roughly 0.027 eV. No negative state was found to be stable in the gap.", "Counting from the valence-band top, the study from r²SCAN's energies, in HSE06's gap of 1.1 eV, has (+1/0) shallow, about 0.027 eV from the conduction-band bottom by a hydrogen-like model.", "At a charge of +1, it has 4 Si at 2.55 Å, where Si had 4 Si at 2.36 Å.", "In DD-RSH-CAM some of the charge is in a band at a charge of 0, so that state is left out.", "The defect's own relaxation in DD-RSH-CAM gained 0.00 eV at +1.", "These further numbers aren't settled. A state at a charge of 0 isn't counted, since some of the charge is in a band. If it is counted, then by DD-RSH-CAM's own states, at +1 and 0, (+1/0) lies 0.03 eV inside the conduction band. The energy of so spread an electron depends on the cell. At its one k-point, the perfect crystal's lowest empty level lies 0.41 eV above the conduction-band bottom, and the electron gains up to 0.16 eV by exchange with itself.", "A shallow level's depth isn't the hybrid's own, since the model takes the mass and permittivity that the study in r²SCAN used."]}, "run_times": ["HSE06 single point, with a search for lower states, in our DFT code (54 atoms): 11 s on one H100.", "HSE06 relaxation, with a search for lower states, in our DFT code (54 atoms): 17 s on one H200.", "HSE06 band edges of the host in our DFT code (2 atoms): 4 s on 16 vCPUs (AMD EPYC).", "HSE06 relaxation, with a search for lower states, in our DFT code, 2 runs (54 atoms): 13 to 15 s each on one H100.", "DD-RSH-CAM single point, with a search for lower states, in our DFT code (54 atoms): 16 s on one H100.", "DD-RSH-CAM relaxation, with a search for lower states, in our DFT code, 3 runs (54 atoms): 11 to 24 s each on one H100.", "DD-RSH-CAM band edges of the host in our DFT code (2 atoms): 5 s on 16 vCPUs (AMD EPYC).", "HSE06 single point of a reference in our DFT code, 2 runs (2 atoms): 7 to 18 s each on 8 vCPUs (AMD EPYC).", "r²SCAN single point, with a search for lower states, in our DFT code, 2 runs (54 atoms): 32 to 55 s each on 8 vCPUs (AMD EPYC, Intel Xeon).", "r²SCAN single point of a reference in our DFT code, 2 runs (2 atoms): 3 to 11 s each on 8 vCPUs (AMD EPYC, Intel Xeon)."]}